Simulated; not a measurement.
{"material": "amorphous SiO₂/largely crystalline HfO₂ with an oxide layer of 75% V and 25% La", "family": "dipole layers between amorphous silica and largely crystalline hafnia", "design": {"dopant": "La", "codopant": "V", "share": 75}, "added_cations_1e14_per_cm2": {"La": 1.81, "V": 5.44}, "method": "Learned potentials made this structure. NEP89 quenched the two films, and PET-MAD relaxed them, and then, with every mass set to 25 u, melted the middle of the stack at 5000 K, held it at 3200 K for 4.5 ps, cooled it to 1400 K in 9 ps and then to 100 K, and relaxed it. r²SCAN at 500 eV (PAW, Γ point, dipole correction) then relaxed it for up to 12 steps, towards 0.12 eV/Å. Atoms tagged 0 stayed where the potentials put them, and those tagged 2 moved as one body. The undoped stacks' and crystalline oxides' values were calculated beforehand in the DFT code, with the same PAW files. A threshold shift is the vacuum step of a blank, which is the same stack with a layer of HfO₂, less this stack's.", "check_against_measurements": "This method missed its check: for six elements, differences between mean shifts were 0.32 V off, where 0.25 was allowed and predicting no change gives 0.44. That supports a large change's direction, and not its size. The other quantities are unchecked. No measured shift was compared for V.", "limits": "There is no silicon channel, gate metal or fixed charge, and the layer was put at the interface by hand. The potentials have no explicit long-range electrostatics. PET-MAD's energies favour large dipoles more than r²SCAN's do, so it probably exaggerates differences between layers. The slab's free faces can set its gap. The melt's height is fixed by an assumed volume for each oxide, which the added thickness mostly repeats.", "note": "This is one small glass. Its step scatters from glass to glass by 0.6 to 1.2 V, depending on the layer, so only the mean of many is a prediction. A state's shares are as the DFT code divides it among the atoms, and another division would give other shares.", "zero_of_the_shifts": "The blank only adds HfO₂ to HfO₂, which should shift nothing, yet its vacuum step lies 0.26 ± 0.05 V from that of the stack with no layer, for an unknown cause. So the zero of these shifts is unsure by about that much, and those from the blank were mostly more negative than the measured ones.", "threshold_shift_of_all_cells_V": {"mean": -0.343, "standard_error": 0.073, "cells": 127, "mean_from_the_stack_with_no_layer": -0.077}, "r2SCAN": {"vacuum_step_hafnia_less_silica_eV": -1.437, "slab_gap_eV": 1.708, "highest_filled_state_shares": {"O": 0.95, "Si": 0.0, "Hf": 0.04, "V": 0.0, "La": 0.0}, "lowest_empty_state_shares": {"O": 0.26, "Si": 0.0, "Hf": 0.01, "V": 0.71, "La": 0.0}, "threshold_shift_V": -0.133, "largest_force_left_eV_per_angstrom": 0.092, "dopants": {"La": {"effective_coordination_number": 4.73, "oxygen_bond_angstrom": 2.384, "share_of_its_oxygens_on_Si": 0.62, "share_of_its_oxygens_on_Hf": 0.12}, "V": {"effective_coordination_number": 3.89, "oxygen_bond_angstrom": 1.721, "share_of_its_oxygens_on_Si": 0.27, "share_of_its_oxygens_on_Hf": 0.55}}, "Si_O_Si_bridges": 39, "oxygens_on_one_Si": 18, "O_O_bonds": 0}, "structure_from_the_learned_potentials": {"cell_angstrom": [10.5, 10.5, 30.0], "elements": "O Si Si O O Si Si O O Si O O O O O O Si Si O O O O O Si O O O O O Si O O Si Si Si O O O O O Si O Si O O Si O Si O O O O O O Si Si Si O Si O Si O O O O O Si Si Si O O O O O O O Hf O O Hf Hf O Hf O Hf O O Hf O O O Hf O O Hf O Hf O O Hf O O O O Hf O O O Hf Hf O O O Hf O Hf O Hf O O O Hf O Hf O Hf O O O Hf O O Hf O O Hf O Hf O O O Hf O O O V O O O O O O O V O O V O V La O O O O O La O O V V", "tags": "01110110100100100000110011110000010110001101001101000110001101001101100012212112121121211212222111121122221221122221211121122112121112212211212211111111111111111111111111", "positions_angstrom": [[3.617, 1.126, 7.483], [5.152, 1.03, 17.034], [6.456, 1.505, 11.015], [3.767, 9.048, 10.252], [2.63, 7.328, 5.657], [7.605, 7.653, 11.695], [3.611, 0.143, 10.852], [6.095, 4.151, 5.894], [8.259, 2.482, 14.739], [1.507, 3.139, 6.279], [9.418, 0.23, 6.111], [1.172, 7.968, 9.771], [2.141, 4.634, 6.04], [0.182, 6.115, 6.102], [6.096, 2.9, 10.258], [10.441, 2.784, 5.947], [6.279, 2.517, 6.084], [1.749, 6.162, 6.433], [7.219, 9.412, 6.962], [8.988, 1.961, 8.033], [2.759, 10.456, 12.192], [7.665, 0.818, 10.143], [2.459, 2.173, 5.383], [8.832, 9.543, 7.063], [7.965, 6.323, 12.528], [9.983, 8.743, 13.779], [0.121, 6.068, 11.193], [1.785, 1.571, 14.854], [9.32, 8.074, 6.667], [2.61, 7.685, 8.752], [4.846, 8.746, 6.424], [6.202, 2.205, 7.683], [6.778, 5.261, 6.884], [8.74, 9.757, 13.577], [9.443, 6.507, 7.038], [9.543, 0.58, 12.844], [6.926, 1.94, 12.471], [1.699, 2.822, 7.874], [9.465, 6.393, 8.67], [7.808, 2.2, 5.632], [7.73, 1.302, 15.707], [5.974, 7.525, 11.241], [3.26, 8.761, 6.2], [7.121, 3.861, 16.843], [5.09, 1.649, 5.367], [9.194, 1.832, 6.409], [2.973, 1.336, 9.885], [1.829, 2.924, 13.991], [9.324, 9.931, 8.562], [8.866, 7.918, 10.637], [3.969, 6.852, 9.066], [2.619, 8.9, 7.678], [6.53, 4.688, 8.384], [3.258, 3.35, 13.348], [4.279, 4.248, 14.225], [3.077, 2.262, 8.51], [6.088, 8.315, 7.33], [6.265, 6.781, 6.839], [10.23, 7.102, 10.007], [1.2, 4.228, 14.742], [3.602, 1.123, 5.852], [5.183, 0.524, 11.046], [8.343, 5.433, 6.54], [1.749, 6.509, 8.04], [3.658, 8.271, 15.719], [8.152, 10.381, 14.966], [5.746, 3.326, 8.761], [9.006, 0.878, 9.243], [4.934, 7.879, 10.036], [5.972, 8.356, 8.962], [3.092, 10.142, 5.35], [4.138, 3.494, 8.611], [5.484, 2.122, 18.24], [0.205, 7.929, 22.627], [0.253, 9.681, 24.581], [6.35, 7.869, 18.953], [1.619, 9.679, 23.107], [6.074, 1.379, 15.745], [5.731, 4.281, 13.605], [6.868, 2.672, 23.125], [0.09, 7.899, 20.448], [5.457, 0.927, 22.637], [5.062, 8.063, 17.368], [1.102, 4.653, 18.683], [9.46, 4.423, 24.217], [7.144, 0.582, 19.327], [8.312, 9.676, 24.647], [5.012, 4.412, 20.59], [1.092, 7.581, 18.856], [7.979, 4.422, 22.838], [3.809, 4.591, 18.81], [6.868, 6.173, 23.125], [3.055, 9.677, 24.641], [8.314, 6.176, 24.647], [1.619, 2.678, 23.104], [3.774, 7.772, 18.764], [7.789, 6.242, 19.378], [1.382, 0.997, 18.633], [9.355, 6.065, 20.632], [6.871, 9.674, 23.12], [6.566, 6.245, 21.005], [1.227, 9.646, 20.967], [5.498, 2.672, 24.597], [5.452, 4.422, 22.639], [1.618, 6.179, 23.106], [2.734, 7.929, 22.823], [6.687, 2.705, 20.85], [7.982, 7.924, 22.833], [9.458, 7.925, 24.216], [5.044, 7.958, 20.559], [2.395, 5.811, 16.787], [5.454, 7.918, 22.638], [8.313, 2.672, 24.65], [9.46, 0.926, 24.216], [5.499, 6.171, 24.597], [10.421, 4.299, 20.328], [0.202, 4.428, 22.625], [5.113, 4.368, 17.345], [3.959, 6.21, 20.771], [0.864, 2.794, 16.894], [0.255, 2.678, 24.582], [0.45, 1.015, 20.467], [1.335, 6.118, 20.943], [4.201, 4.426, 24.219], [5.497, 9.675, 24.588], [7.698, 2.7, 18.81], [8.828, 8.129, 19.266], [2.736, 0.927, 22.821], [4.064, 2.649, 20.721], [4.201, 7.925, 24.219], [6.83, 9.281, 21.07], [8.296, 1.538, 17.207], [5.248, 1.157, 20.493], [2.732, 4.431, 22.823], [0.254, 6.176, 24.583], [2.49, 6.198, 19.236], [0.207, 0.932, 22.625], [4.202, 0.925, 24.217], [5.444, 10.002, 17.379], [1.248, 2.772, 21.003], [7.985, 0.925, 22.83], [7.534, 3.634, 13.361], [3.056, 2.678, 24.633], [3.056, 6.179, 24.638], [1.036, 2.48, 12.579], [10.053, 1.964, 11.926], [4.408, 9.856, 20.501], [7.818, 6.485, 17.159], [9.16, 3.389, 12.06], [3.522, 1.139, 16.853], [8.846, 4.5, 18.675], [1.593, 7.298, 14.516], [10.183, 1.41, 10.286], [2.918, 6.774, 15.373], [4.184, 3.68, 15.735], [3.766, 5.821, 14.211], [1.776, 1.102, 16.972], [7.624, 9.04, 12.641], [8.336, 5.058, 16.517], [10.154, 6.204, 13.314], [6.377, 4.579, 19.074], [9.441, 2.421, 19.949], [8.353, 5.114, 14.806], [1.206, 10.18, 16.409], [10.18, 5.304, 16.568], [1.654, 9.788, 14.034], [5.177, 6.198, 16.676], [9.287, 10.194, 20.552], [1.075, 4.451, 16.807], [7.908, 9.617, 19.817]]}, "structure_after_r2SCAN": {"cell_angstrom": [10.5, 10.5, 30.0], "elements": "O Si Si O O Si Si O O Si O O O O O O Si Si O O O O O Si O O O O O Si O O Si Si Si O O O O O Si O Si O O Si O Si O O O O O O Si Si Si O Si O Si O O O O O Si Si Si O O O O O O O Hf O O Hf Hf O Hf O Hf O O Hf O O O Hf O O Hf O Hf O O Hf O O O O Hf O O O Hf Hf O O O Hf O Hf O Hf O O O Hf O Hf O Hf O O O Hf O O Hf O O Hf O Hf O O O Hf O O O V O O O O O O O V O O V O V La O O O O O La O O V V", "tags": "01110110100100100000110011110000010110001101001101000110001101001101100012212112121121211212222111121122221221122221211121122112121112212211212211111111111111111111111111", "positions_angstrom": [[3.617, 1.126, 7.483], [5.295, 0.782, 16.827], [6.47, 1.482, 10.987], [3.778, 9.016, 10.246], [2.63, 7.328, 5.657], [7.609, 7.471, 11.669], [3.641, 0.126, 10.815], [6.095, 4.151, 5.894], [8.405, 2.38, 14.59], [1.507, 3.139, 6.279], [9.418, 0.23, 6.111], [1.182, 7.971, 9.766], [2.141, 4.634, 6.04], [0.182, 6.115, 6.102], [6.105, 2.888, 10.254], [10.441, 2.784, 5.947], [6.279, 2.517, 6.084], [1.749, 6.162, 6.433], [7.219, 9.412, 6.962], [8.988, 1.961, 8.033], [2.817, 10.434, 12.169], [7.71, 0.826, 10.146], [2.459, 2.173, 5.383], [8.832, 9.543, 7.063], [7.961, 6.068, 12.394], [10.104, 8.614, 13.635], [0.208, 5.983, 11.107], [1.906, 1.313, 14.764], [9.32, 8.074, 6.667], [2.61, 7.685, 8.752], [4.846, 8.746, 6.424], [6.202, 2.205, 7.683], [6.778, 5.261, 6.884], [8.827, 9.593, 13.469], [9.443, 6.507, 7.038], [9.481, 0.421, 12.645], [6.926, 1.875, 12.452], [1.699, 2.822, 7.874], [9.465, 6.393, 8.67], [7.808, 2.2, 5.632], [7.859, 1.188, 15.534], [5.98, 7.408, 11.204], [3.26, 8.761, 6.2], [7.177, 3.677, 16.641], [5.09, 1.649, 5.367], [9.194, 1.832, 6.409], [2.988, 1.325, 9.877], [1.954, 2.659, 13.892], [9.324, 9.931, 8.562], [8.903, 7.816, 10.677], [3.969, 6.852, 9.066], [2.619, 8.9, 7.678], [6.53, 4.688, 8.384], [3.369, 3.07, 13.205], [4.325, 4.017, 14.108], [3.077, 2.262, 8.51], [6.088, 8.315, 7.33], [6.265, 6.781, 6.839], [10.266, 7.062, 9.985], [1.384, 3.971, 14.682], [3.602, 1.123, 5.852], [5.22, 0.473, 10.98], [8.343, 5.433, 6.54], [1.749, 6.509, 8.04], [3.736, 8.045, 15.53], [8.303, 10.252, 14.857], [5.746, 3.326, 8.761], [9.026, 0.875, 9.225], [4.941, 7.847, 10.025], [5.972, 8.356, 8.962], [3.092, 10.142, 5.35], [4.138, 3.494, 8.611], [5.583, 1.865, 18.054], [0.277, 7.708, 22.433], [0.325, 9.459, 24.388], [6.45, 7.656, 18.766], [1.691, 9.457, 22.913], [6.202, 1.237, 15.558], [5.805, 4.152, 13.588], [6.94, 2.45, 22.932], [0.174, 7.69, 20.252], [5.529, 0.705, 22.443], [5.187, 7.822, 17.164], [1.211, 4.431, 18.513], [9.532, 4.201, 24.024], [7.249, 0.329, 19.089], [8.384, 9.455, 24.453], [5.08, 4.199, 20.406], [1.189, 7.385, 18.671], [8.051, 4.2, 22.645], [3.896, 4.375, 18.635], [6.94, 5.951, 22.931], [3.127, 9.455, 24.447], [8.386, 5.954, 24.453], [1.691, 2.456, 22.91], [3.886, 7.549, 18.551], [7.872, 6.018, 19.207], [1.56, 0.763, 18.503], [9.434, 5.832, 20.444], [6.943, 9.452, 22.927], [6.631, 6.022, 20.813], [1.305, 9.428, 20.783], [5.57, 2.45, 24.404], [5.524, 4.2, 22.445], [1.69, 5.957, 22.913], [2.806, 7.707, 22.629], [6.775, 2.456, 20.658], [8.055, 7.702, 22.64], [9.53, 7.703, 24.023], [5.123, 7.741, 20.362], [2.463, 5.612, 16.646], [5.526, 7.696, 22.444], [8.385, 2.45, 24.457], [9.532, 0.704, 24.022], [5.571, 5.949, 24.404], [10.528, 4.082, 20.148], [0.275, 4.206, 22.432], [5.186, 4.147, 17.173], [4.028, 6.002, 20.587], [0.987, 2.523, 16.783], [0.327, 2.456, 24.389], [0.536, 0.796, 20.29], [1.41, 5.901, 20.749], [4.273, 4.204, 24.025], [5.57, 9.453, 24.394], [7.793, 2.484, 18.647], [8.918, 7.887, 19.074], [2.808, 0.705, 22.627], [4.15, 2.427, 20.528], [4.273, 7.703, 24.025], [6.922, 9.069, 20.874], [8.414, 1.395, 17.04], [5.325, 0.938, 20.292], [2.804, 4.209, 22.629], [0.326, 5.954, 24.39], [2.575, 5.996, 19.043], [0.279, 0.71, 22.431], [4.275, 0.703, 24.024], [5.637, 9.744, 17.083], [1.334, 2.553, 20.815], [8.057, 0.703, 22.637], [7.613, 3.578, 13.253], [3.128, 2.456, 24.44], [3.128, 5.958, 24.444], [1.057, 2.3, 12.541], [10.077, 1.836, 11.852], [4.496, 9.634, 20.286], [7.9, 6.282, 17.007], [9.21, 3.28, 11.935], [3.658, 0.824, 16.666], [8.928, 4.283, 18.461], [1.63, 7.067, 14.401], [10.273, 1.343, 10.209], [2.98, 6.541, 15.23], [4.184, 3.446, 15.614], [3.762, 5.574, 14.04], [1.912, 0.834, 16.836], [7.646, 8.795, 12.689], [8.423, 4.842, 16.398], [10.207, 6.079, 13.206], [6.46, 4.338, 18.899], [9.539, 2.204, 19.759], [8.478, 4.988, 14.686], [1.279, 9.924, 16.308], [10.273, 5.008, 16.405], [1.833, 9.539, 13.966], [5.237, 5.961, 16.455], [9.377, 9.956, 20.327], [1.179, 4.179, 16.639], [7.989, 9.376, 19.604]]}, "run_times": ["melt and quench of 2 cells with the learned potential PET-MAD, 64 runs (170 atoms): 3,049 to 9,246 s each on 4 vCPUs (AMD EPYC).", "r²SCAN relaxation, 128 runs (170 atoms): 120 to 1,245 s each on 16 vCPUs (AMD EPYC, Intel Xeon).", "HSE06 single point, 4 runs (170 atoms): 857 to 1,393 s each on 16 vCPUs (AMD EPYC, Intel Xeon)."]}